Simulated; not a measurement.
{"series": "The ions of HfCl₃₋ₙ(OMe)ₙ, in the gas", "what_changes": "the number of Cl ligands that OMe replaces, n", "about": "These values are gathered from the members' own records, and the series may have further members that aren't given here. A pair of members is compared in the methods that have both. The methods disagree on it if two put it in opposite orders, each by more than any stated margin, and it's otherwise too close to tell if one is within that margin. Signs are counted likewise. A percentage is null where the mean size is within the margin. Agreement between methods doesn't show that they're right.", "quantities": [{"quantity": "the vertical ionisation energy, in eV", "methods_and_checks": ["Single points in PySCF, in a triple-zeta basis with diffuse functions (quadruple zeta for CCSD(T)), on ωB97X-D3(BJ) structures, with a shared spin–orbit shift and, unless the value is vertical, zero-point energy. A member may never have been made. The check that follows covers only the members that are marked as within it. On 24 measured vertical ionisation energies of transition metals' compounds (d⁰ and d¹⁰ halides and oxides, metallocenes and two carbonyls), ωB97M-V is off by a mean of 0.22 eV (2.3%), which passes the limit of 5% that was set beforehand, as do its trends."], "members": [{"member": "HfCl3", "ωB97M-V": 8.03, "PBE0-D3(BJ)": 8.06, "r²SCAN-D4": 8.1, "B2GP-PLYP-D3(BJ)": 8.01, "CCSD(T)": 8.01}, {"member": "HfCl2(OMe)", "ωB97M-V": 7.38, "PBE0-D3(BJ)": 7.41, "r²SCAN-D4": 7.46, "B2GP-PLYP-D3(BJ)": 7.34, "CCSD(T)": 7.36}, {"member": "HfCl(OMe)2", "ωB97M-V": 6.76, "PBE0-D3(BJ)": 6.81, "r²SCAN-D4": 6.87, "B2GP-PLYP-D3(BJ)": 6.72, "CCSD(T)": 6.75}, {"member": "Hf(OMe)3", "ωB97M-V": 6.22, "PBE0-D3(BJ)": 6.28, "r²SCAN-D4": 6.34, "B2GP-PLYP-D3(BJ)": 6.17, "CCSD(T)": 6.2}], "agreement": {"margin": 0.05, "all methods": {"on_each_member's_sign": {"agree": 4, "disagree": 0}, "on_each_pair's_order": {"agree": 6, "disagree": 0}}, "PBE0-D3(BJ) against ωB97M-V": {"on_each_member's_sign": {"agree": 4, "disagree": 0}, "on_each_pair's_order": {"agree": 6, "disagree": 0}, "mean_difference": 0.0425, "mean_absolute_difference_as_percent_of_the_mean_size": 0.6, "mean_absolute_difference_in_changes_between_members_as_percent_of_their_mean_size": 1.8}, "r²SCAN-D4 against ωB97M-V": {"on_each_member's_sign": {"agree": 4, "disagree": 0}, "on_each_pair's_order": {"agree": 6, "disagree": 0}, "mean_difference": 0.095, "mean_absolute_difference_as_percent_of_the_mean_size": 1.3, "mean_absolute_difference_in_changes_between_members_as_percent_of_their_mean_size": 3.0}, "B2GP-PLYP-D3(BJ) against ωB97M-V": {"on_each_member's_sign": {"agree": 4, "disagree": 0}, "on_each_pair's_order": {"agree": 6, "disagree": 0}, "mean_difference": -0.0375, "mean_absolute_difference_as_percent_of_the_mean_size": 0.5, "mean_absolute_difference_in_changes_between_members_as_percent_of_their_mean_size": 1.5}, "CCSD(T) against ωB97M-V": {"on_each_member's_sign": {"agree": 4, "disagree": 0}, "on_each_pair's_order": {"agree": 6, "disagree": 0}, "mean_difference": -0.0175, "mean_absolute_difference_as_percent_of_the_mean_size": 0.2, "mean_absolute_difference_in_changes_between_members_as_percent_of_their_mean_size": 0.5}}}, {"quantity": "the adiabatic ionisation energy, in eV", "methods_and_checks": ["Single points in PySCF, in a triple-zeta basis with diffuse functions (quadruple zeta for CCSD(T)), on ωB97X-D3(BJ) structures, with a shared spin–orbit shift and, unless the value is vertical, zero-point energy. A member may never have been made. Each ion has the lowest form that any start reached. Other isomers weren't searched for, and may lie lower. The check that follows covers only the members that are marked as within it. On 23 measured adiabatic ionisation energies of transition metals' compounds (small oxides, carbonyls, Cp compounds and three monofluorides), ωB97M-V is off by a mean of 0.22 eV (2.9%), which passes the limit of 5% that was set beforehand, as do its trends."], "members": [{"member": "HfCl3", "ωB97M-V": 7.78, "PBE0-D3(BJ)": 7.75, "r²SCAN-D4": 7.78, "B2GP-PLYP-D3(BJ)": 7.75, "CCSD(T)": 7.8}, {"member": "HfCl2(OMe)", "ωB97M-V": 7.12, "PBE0-D3(BJ)": 7.11, "r²SCAN-D4": 7.13, "B2GP-PLYP-D3(BJ)": 7.09, "CCSD(T)": 7.14}, {"member": "HfCl(OMe)2", "ωB97M-V": 6.5, "PBE0-D3(BJ)": 6.51, "r²SCAN-D4": 6.53, "B2GP-PLYP-D3(BJ)": 6.46, "CCSD(T)": 6.52}, {"member": "Hf(OMe)3", "ωB97M-V": 5.93, "PBE0-D3(BJ)": 5.97, "r²SCAN-D4": 5.99, "B2GP-PLYP-D3(BJ)": 5.9, "CCSD(T)": 5.96}], "agreement": {"margin": 0.05, "all methods": {"on_each_member's_sign": {"agree": 4, "disagree": 0}, "on_each_pair's_order": {"agree": 6, "disagree": 0}}, "PBE0-D3(BJ) against ωB97M-V": {"on_each_member's_sign": {"agree": 4, "disagree": 0}, "on_each_pair's_order": {"agree": 6, "disagree": 0}, "mean_difference": 0.0025, "mean_absolute_difference_as_percent_of_the_mean_size": 0.3, "mean_absolute_difference_in_changes_between_members_as_percent_of_their_mean_size": 3.7}, "r²SCAN-D4 against ωB97M-V": {"on_each_member's_sign": {"agree": 4, "disagree": 0}, "on_each_pair's_order": {"agree": 6, "disagree": 0}, "mean_difference": 0.025, "mean_absolute_difference_as_percent_of_the_mean_size": 0.4, "mean_absolute_difference_in_changes_between_members_as_percent_of_their_mean_size": 3.2}, "B2GP-PLYP-D3(BJ) against ωB97M-V": {"on_each_member's_sign": {"agree": 4, "disagree": 0}, "on_each_pair's_order": {"agree": 6, "disagree": 0}, "mean_difference": -0.0325, "mean_absolute_difference_as_percent_of_the_mean_size": 0.5, "mean_absolute_difference_in_changes_between_members_as_percent_of_their_mean_size": 0.5}, "CCSD(T) against ωB97M-V": {"on_each_member's_sign": {"agree": 4, "disagree": 0}, "on_each_pair's_order": {"agree": 6, "disagree": 0}, "mean_difference": 0.0225, "mean_absolute_difference_as_percent_of_the_mean_size": 0.3, "mean_absolute_difference_in_changes_between_members_as_percent_of_their_mean_size": 0.5}}}, {"quantity": "the adiabatic electron affinity, in eV", "methods_and_checks": ["Single points in PySCF, in a triple-zeta basis with diffuse functions (quadruple zeta for CCSD(T)), on ωB97X-D3(BJ) structures, with a shared spin–orbit shift and, unless the value is vertical, zero-point energy. A member may never have been made. Each ion has the lowest form that any start reached. Other isomers weren't searched for, and may lie lower. The check that follows covers only the members that are marked as within it. On 36 measured adiabatic electron affinities of transition metals' compounds (mostly oxides and carbonyls, with only two halides), ωB97M-V is off by a mean of 0.20 eV (9.8%), which passes the limit of 12% that was set beforehand, as do its trends."], "members": [{"member": "HfCl3", "ωB97M-V": 1.34, "PBE0-D3(BJ)": 1.2, "r²SCAN-D4": 1.1, "B2GP-PLYP-D3(BJ)": 1.33, "CCSD(T)": 1.45}, {"member": "HfCl2(OMe)", "ωB97M-V": 0.95, "PBE0-D3(BJ)": 0.84, "r²SCAN-D4": 0.75, "B2GP-PLYP-D3(BJ)": 0.95, "CCSD(T)": 1.07}, {"member": "HfCl(OMe)2", "ωB97M-V": 0.62, "PBE0-D3(BJ)": 0.54, "r²SCAN-D4": 0.46, "B2GP-PLYP-D3(BJ)": 0.64, "CCSD(T)": 0.75}, {"member": "Hf(OMe)3", "ωB97M-V": 0.34, "PBE0-D3(BJ)": 0.29, "r²SCAN-D4": 0.22, "B2GP-PLYP-D3(BJ)": 0.37, "CCSD(T)": 0.48}], "agreement": {"margin": 0.05, "all methods": {"on_each_member's_sign": {"agree": 4, "disagree": 0}, "on_each_pair's_order": {"agree": 6, "disagree": 0}}, "PBE0-D3(BJ) against ωB97M-V": {"on_each_member's_sign": {"agree": 4, "disagree": 0}, "on_each_pair's_order": {"agree": 6, "disagree": 0}, "mean_difference": -0.095, "mean_absolute_difference_as_percent_of_the_mean_size": 11.7, "mean_absolute_difference_in_changes_between_members_as_percent_of_their_mean_size": 9.0}, "r²SCAN-D4 against ωB97M-V": {"on_each_member's_sign": {"agree": 4, "disagree": 0}, "on_each_pair's_order": {"agree": 6, "disagree": 0}, "mean_difference": -0.18, "mean_absolute_difference_as_percent_of_the_mean_size": 22.2, "mean_absolute_difference_in_changes_between_members_as_percent_of_their_mean_size": 12.0}, "B2GP-PLYP-D3(BJ) against ωB97M-V": {"on_each_member's_sign": {"agree": 4, "disagree": 0}, "on_each_pair's_order": {"agree": 6, "disagree": 0}, "mean_difference": 0.01, "mean_absolute_difference_as_percent_of_the_mean_size": 1.8, "mean_absolute_difference_in_changes_between_members_as_percent_of_their_mean_size": 4.2}, "CCSD(T) against ωB97M-V": {"on_each_member's_sign": {"agree": 4, "disagree": 0}, "on_each_pair's_order": {"agree": 6, "disagree": 0}, "mean_difference": 0.125, "mean_absolute_difference_as_percent_of_the_mean_size": 15.4, "mean_absolute_difference_in_changes_between_members_as_percent_of_their_mean_size": 3.0}}}, {"quantity": "the peak of the total cross section for ionisation by electrons, in Å²", "methods_and_checks": ["The binary-encounter-Bethe (BEB) model, on PySCF's Hartree–Fock orbitals with its threshold moved to DFT's ionisation energy, or on G₀W₀'s levels from ωB97X-D3(BJ). Both have core potentials beyond Ne. On 1 measured peak cross section of a transition metal's compound, BEB on Hartree–Fock's levels is off by 0.30 Å² (2.0%), but that is too few to judge."], "members": [{"member": "HfCl3", "BEB on Hartree–Fock's levels": 13.0, "BEB on G₀W₀'s levels": 14.5}, {"member": "HfCl2(OMe)", "BEB on Hartree–Fock's levels": 14.3, "BEB on G₀W₀'s levels": 16.2}, {"member": "HfCl(OMe)2", "BEB on Hartree–Fock's levels": 15.7, "BEB on G₀W₀'s levels": 18.0}, {"member": "Hf(OMe)3", "BEB on Hartree–Fock's levels": 17.3, "BEB on G₀W₀'s levels": 20.0}], "agreement": {"BEB on G₀W₀'s levels against BEB on Hartree–Fock's levels": {"on_each_member's_sign": {"agree": 4, "disagree": 0}, "on_each_pair's_order": {"agree": 6, "disagree": 0}, "mean_difference": 2.1, "mean_absolute_difference_as_percent_of_the_mean_size": 13.9, "mean_absolute_difference_in_changes_between_members_as_percent_of_their_mean_size": 28.0}}}, {"quantity": "the mean static electronic polarisability, in Å³", "methods_and_checks": ["ωB97M-V without its VV10 term, in PySCF, with all electrons in x2c-TZVPPall and diffuse functions. The polarisability is the electronic part alone, from the dipole in small static fields. The check that follows covers only the members that are marked as within it. On 16 measured polarisabilities (of hydrides, halides, three metallocenes and OsO4), ωB97M-V is off by a mean of 0.31 Å³ (3.6%), which passes the limit of 6% that was set beforehand, as do its trends."], "members": [{"member": "HfCl3", "ωB97M-V": 12.6}, {"member": "HfCl2(OMe)", "ωB97M-V": 13.6}, {"member": "HfCl(OMe)2", "ωB97M-V": 14.8}, {"member": "Hf(OMe)3", "ωB97M-V": 16.1}]}]}